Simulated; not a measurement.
{"formula": "K2ZnSn", "space_group": "Cmcm", "property": "electric field gradients and quadrupole couplings", "method": {"name": "r²SCAN", "program": "dft", "known_error": "In our tests on 74 crystals, 83 quadrupole couplings of various elements lay typically 10% from the measured ones, and within 25% four times in five, though small ones can be far off."}, "notes": ["The gradients are for atoms at rest. Vzz is the tensor's principal value of largest size. A coupling is the size of eQVzz/h, for the isotope's tabulated quadrupole moment Q (Stone, IAEA, INDC(NDS)-0833, 2021).", "Spin–orbit coupling is left out, which can move the gradients at and beside Sn. In our tests it moved some heavy elements' by next to nothing, and Bi's in Bi₂Se₃ by over half."], "caution": "Some of these results are doubtful; see the notes after them.", "values": {"sites": {"K": {"Vzz_1e21_V_per_m2": -0.95, "asymmetry": 0.57, "isotope": "39K", "quadrupole_coupling_size_MHz": 1.39, "highest_NQR_line_MHz": 0.731}, "Zn": {"Vzz_1e21_V_per_m2": -12.9, "asymmetry": 0.26, "Vzz_axis": "towards a neighbouring Sn", "isotope": "67Zn", "quadrupole_coupling_size_MHz": 37.9, "highest_NQR_line_MHz": 11.2}, "Sn": {"Vzz_1e21_V_per_m2": 1.75, "asymmetry": 0.97}}}, "structure": {"cell": {"a": 10.882, "b": 8.205, "c": 6.358}, "sites": [["K", "8g", 0.1693, 0.3514, 0.25], ["Zn", "4a", 0, 0, 0], ["Sn", "4c", 0, 0.7513, 0.25]], "relaxed_in": "r²SCAN", "starting_structure": "a calculated one, made by putting other elements into a structure from the Materials Project or the Crystallography Open Database and relaxing it with the learned potential PET-OMat"}, "ground_state": {"method": "r²SCAN", "program": "dft", "energy_above_hull_meV_per_atom": 0, "magnetic_order": "none"}, "notes_on_the_results": {"notes": ["Where the asymmetry is near 1, Vzz's sign and axis say little.", "The remaining notes are on the crystal's structure and ground state.", "In r²SCAN, a gap as narrow as this crystal's is often half the real one, or less."]}, "run_times": {"this_property": ["r²SCAN single point with electric field gradients (8 atoms, 144 k-points): 15 s on 4 vCPUs (Intel Xeon)."]}}